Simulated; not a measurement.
{"formula": "BaSr2CaPt", "space_group": "P4/mmm", "property": "optical response and colour of a metal", "method": {"name": "r²SCAN", "program": "dft", "known_error": "In our tests on 21 metals, its reflectance near 633 nm missed the measured one by 4 percentage points in the median, but by 19 to 28 in copper, TiN and AuAl₂, and in an earlier test by 38 in VN."}, "notes": ["The spectrum is that of independent particles, without local fields or spin–orbit coupling. The free electrons' damping isn't calculated, but taken as 0.1 eV. The transitions between bands are smeared by 0.1 eV, and their lifetimes, which would smooth peaks and dips, are left out.", "A reflectance is a flat surface's at normal incidence, and the colour is that of its mirror reflection in daylight. They and ε are means over polarisations. The film is free-standing and has that mean ε, and the sunlight is AM1.5G. The sphere is far smaller than the wavelength, and a value for a range is a mean over photon energy. The dip is the lowest clear local minimum from 390 to 750 nm, and its place is only rough.", "The lowest plasmon is taken as the first energy at which ε₁ rises through zero with an ε₂ under 2, or under 5 if that zero is sharp. The strongest peak of energy loss can lie far higher."], "structure": {"cell": {"a": 6.045, "c": 6.191}, "sites": [["Ba", "1a", 0, 0, 0], ["Sr", "2e", 0, 0.5, 0.5], ["Ca", "1c", 0.5, 0.5, 0], ["Pt", "1b", 0, 0, 0.5]], "relaxed_in": "r²SCAN", "starting_structure": "a calculated one from the Alexandria database"}, "values": {"unscreened_plasma_energy_of_free_electrons_eV": 2.82, "least_unscreened_plasma_energy_over_polarisations_eV": 2.76, "polarisation_of_plasmon_and_onset": "none, as they are those of the mean ε", "lowest_plasmon_eV": 6.35, "interband_onset_eV": null, "reflectance_percent": {"450 nm": 28, "550 nm": 64, "633 nm": 67, "650 nm": 66}, "permittivity_at_633_nm": {"ε1": -8.1, "ε2": 7.3}, "dip_in_reflectance": {"wavelength_nm": 430, "reflectance_percent": 26}, "interband_ε2": {"0.5 eV": 32, "0.75 eV": 32, "1 eV": 29, "1.25 eV": 23, "1.5 eV": 15, "2 eV": 6.4, "3 eV": 4.3, "5 eV": 2.4}, "plasmonic_quality_−ε1/ε2_at_633_nm": 1.1, "colour_CIELAB": {"L*": 83, "a*": -4, "b*": 33, "C*": 33}, "sunlight_absorbed_by_an_opaque_piece_percent": 42, "daylight_through_a_10_nm_film_percent": 61, "width_of_hyperbolic_range_eV": 0.0, "absorption_of_a_small_sphere_in_water_um2_per_um3": {"400 to 700 nm": 48, "700 to 1350 nm": 7.3}, "mean_interband_ε2_from_800_to_2500_nm": 26}, "ground_state": {"method": "r²SCAN", "program": "dft", "energy_above_hull_meV_per_atom": 67, "magnetic_order": "none"}, "notes_on_the_results": {"notes": ["The free electrons' plasma energy is 2.82 eV (2.8 across c and 2.9 along c). The mean ε₁ first rises through zero at 0.68 eV, but with an ε₂ of 34 that is too damped to count as a plasmon. The lowest zero that is sharp, or has little loss, is the plasmon at 6.35 eV. By axis, the lowest plasmons are: 6.38 eV (a zero at 0.62 eV is too damped) across c and 6.29 eV (a zero at 0.74 eV is too damped) along c.", "Up to 8 eV, the mean ε₂ of the transitions between bands has a local peak of 4.9 at 3.2 eV. It is already over 1 at 0.3 eV, the lowest energy that is looked at, so no onset is given. A clear window, in which it stays under 1 just above the plasmon, is looked for only where the plasmon lies under 5 eV.", "At 633 nm, depending on the polarisation, it reflects 69% across c and 63% along c, a contrast of 7 points by the unrounded values.", "Between 0.5 and 5 eV, a small sphere of it in water absorbs with its most prominent peak at 2.38 eV, where its cross-section for each volume is 80 μm² per μm³ and ε is −3.4 + 3.0i for the polarisation that absorbs most. The sphere's plasmon needs ε₁ near −3.5 and a small ε₂.", "From 2.70 eV to 3.26 eV, ε₁ is negative for one polarisation and positive for another, and that is the widest of several such stretches. But to count as hyperbolic it has to be larger in size than ε₂ in both, and no such range is 0.05 eV wide. Within that stretch it comes nearest at 3.15 eV, where ε is −0.78 + 4.0i across c and 1.4 + 7.0i along c."]}, "run_times": {"this_property": ["r²SCAN single point with independent-particle optics (5 atoms, 250 k-points, 114 bands, k·p interpolation between the k-points): 68 s on 4 vCPUs (Intel Xeon)."]}}